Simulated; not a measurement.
{"formula": "Y2Rh4Ga3Ge", "space_group": "P-4m2", "property": "optical response and colour of a metal", "method": {"name": "r²SCAN", "program": "dft", "known_error": "In our tests on 21 metals, its reflectance near 633 nm missed the measured one by 4 percentage points in the median, but by 19 to 28 in copper, TiN and AuAl₂, and in an earlier test by 38 in VN."}, "notes": ["The spectrum is that of independent particles, without local fields or spin–orbit coupling. The free electrons' damping isn't calculated, but taken as 0.1 eV. The transitions between bands are smeared by 0.1 eV, and their lifetimes, which would smooth peaks and dips, are left out.", "A reflectance is a flat surface's at normal incidence, and the colour is that of its mirror reflection in daylight. They and ε are means over polarisations. The film is free-standing and has that mean ε, and the sunlight is AM1.5G. The sphere is far smaller than the wavelength, and a value for a range is a mean over photon energy.", "The lowest plasmon is taken as the first energy at which ε₁ rises through zero with an ε₂ under 2, or under 5 if that zero is sharp. The strongest peak of energy loss can lie far higher. Over 8 eV ε₁ often grazes zero, so the plasmon can be many eV wide, and another zero could have counted. Its energy hasn't been tested against measurement."], "structure": {"cell": {"a": 4.283, "c": 9.662}, "sites": [["Y", "2g", 0, 0.5, 0.2397], ["Rh", "1a", 0, 0, 0], ["Rh", "1b", 0.5, 0.5, 0], ["Rh", "2g", 0, 0.5, 0.6239], ["Ga", "1c", 0.5, 0.5, 0.5], ["Ga", "2g", 0, 0.5, 0.8738], ["Ge", "1d", 0, 0, 0.5]], "relaxed_in": "r²SCAN", "starting_structure": "a calculated one from the Alexandria database"}, "values": {"unscreened_plasma_energy_of_free_electrons_eV": 3.9, "least_unscreened_plasma_energy_over_polarisations_eV": 2.88, "polarisation_of_plasmon_and_onset": "across c", "lowest_plasmon_eV": 13.67, "interband_onset_eV": null, "reflectance_percent": {"450 nm": 52, "550 nm": 54, "633 nm": 54, "650 nm": 55}, "permittivity_at_633_nm": {"ε1": -2.8, "ε2": 15}, "interband_ε2": {"0.5 eV": 68, "0.75 eV": 42, "1 eV": 43, "1.25 eV": 31, "1.5 eV": 22, "2 eV": 15, "3 eV": 9.7, "5 eV": 6.7}, "plasmonic_quality_−ε1/ε2_at_633_nm": 0.18, "colour_CIELAB": {"L*": 78, "a*": -2, "b*": 2, "C*": 3}, "sunlight_absorbed_by_an_opaque_piece_percent": 39, "daylight_through_a_10_nm_film_percent": 27, "width_of_hyperbolic_range_eV": 0.0, "absorption_of_a_small_sphere_in_water_um2_per_um3": {"400 to 700 nm": 21, "700 to 1350 nm": 5.4}, "mean_interband_ε2_from_800_to_2500_nm": 39}, "ground_state": {"method": "r²SCAN", "program": "dft", "energy_above_hull_meV_per_atom": 45, "magnetic_order": "none"}, "notes_on_the_results": {"notes": ["The free electrons' plasma energy is 3.90 eV (4.3 across c and 2.9 along c). The plasmon is given for light polarised across c, where the crystal conducts best. That polarisation's ε₁ first rises through zero at 3.46 eV, but with an ε₂ of 7.4 that is too damped to count as a plasmon. The lowest zero that is sharp, or has little loss, is the plasmon at 13.67 eV.", "For light polarised across c, the ε₂ of the transitions between bands is already over 1 at 0.3 eV, the lowest energy that is looked at, so no onset is given. A clear window, in which it stays under 1 just above the plasmon, is looked for only where the plasmon lies under 5 eV.", "At 633 nm, depending on the polarisation, it reflects 51% across c and 60% along c, a contrast of 9 points.", "The absorption of a small sphere of it in water has no strong, clear peak between 0.5 and 5 eV, but rises to 55 μm² per μm³ by 5 eV. The sphere's plasmon needs ε₁ near −3.5 and a small ε₂.", "From 4.92 eV to 7.13 eV, ε₁ is negative for one polarisation and positive for another, and that is the widest of several such stretches. But to count as hyperbolic it has to be larger in size than ε₂ in both, and no such range is 0.05 eV wide. Within that stretch it comes nearest at 6.37 eV, where ε is 1.7 + 6.6i across c and −1.3 + 5.4i along c."]}, "run_times": {"this_property": ["r²SCAN single point with independent-particle optics (10 atoms, 384 k-points, 192-point k-mesh for the optics, 159 bands, k·p interpolation between the k-points): 2.7 min on 4 vCPUs (Intel Xeon)."]}}